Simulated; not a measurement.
{"what": "the W 4f XPS line at a defect", "defect": "interstitial H", "place": "3.1 Å inside the electrode from interface 2", "stack": "orthorhombic Hf₀.₅Zr₀.₅O₂ between W(001) electrodes with 6.0 more O per nm²", "series": ["XPS lines: Interstitial H, in a stack of orthorhombic Hf₀.₅Zr₀.₅O₂ between W(001) electrodes with 6.0 more O per nm², by its depth", "XPS lines: Interstitial H inside the electrode, for orthorhombic Hf₀.₅Zr₀.₅O₂ between electrodes, by the electrode"], "model": "The clean cell has 274 atoms and an area of 133 Å², with sides of 11.4 and 11.7 Å. It repeats the electrode and the oxide with no vacuum, so it's a shorted capacitor with two interfaces, whose outer planes of metal are 18.6 Å apart. The electrode is 6 atomic planes of bcc W(001). It's strained by +3.0% and −1.2% in the plane, to fit the oxide, which has r²SCAN's lattice. The oxide has 8 O atoms beyond its formula for each interface. Its interior is polarised across the layers, from interface 2 towards interface 1, and its planes of Hf and Zr alternate. From interface 1 to 2, its planes of 10 cations have 18, 20, 20, 20, 20, 20 and 18 O atoms before, between and after them. The learned potential PET-MAD annealed its faces from 2200 K, with springs that kept the electrode whole and the layers from mixing. r²SCAN took the lowest of 3 such stacks, tried 14 local disturbances on it (none of the last round lowered it by over 0.06 eV), and relaxed its atoms and period. It is one model, and a real interface has many structures. ", "method": "XPS binding energies by ΔSCF in VASP 6.6.1, with plane waves to 420 eV and PAW potentials, in the meta-GGA r²SCAN, the meta-GGA LAK and the GGA PBEsol, each self-consistent. A binding energy is the total energy with one core electron taken from one atom, less the ground state's, with the atoms held. The valence electrons relax about the hole. The hole is spherical and has no spin, and the other core electrons are frozen, so there are no multiplets, spin–orbit splittings, satellites or widths. The structures were relaxed beforehand in our DFT code's r²SCAN. The runs have the one k-point (¼, ¼, 0), 0.2 eV of Gaussian smearing and no spin. The electron goes to the Fermi level, so the cell stays neutral. The hole's periodic images are removed by this study's own model of a Gaussian charge between grounded plates, with the oxide's calculated optical permittivity. The metal's electrons screen the hole, partly on its own atom, whose gain is counted in the bands within about 1 eV of the Fermi level. Holes are made only in the metal and within about 5.5 Å of it, since in so small a cell a further one and its images can pull the oxide's conduction band down to the Fermi level. The defect has the lowest form that a search found near its site, from starts that were built by rule or proposed by learned potentials. It's named as it was built, and its bonds show what it became. Only a few of the added and near atoms have a hole. Most near ones were picked for a bond to an added atom or for the largest change of their potential in our DFT code, so they aren't typical. The Fermi level sets its charge. Its own images are removed by that model too, with the static permittivity and a charge that is fitted to the far atoms' levels. The PAW files are H, Hf_sv_GW, O, W_sv_GW and Zr_sv. Where mixing didn't settle, a run went on by direct minimisation, and any error from FEXCP is that first try's.", "known_errors": "Against measurements, this study's HSE06 values (r²SCAN's at metals) were off on average by 0.32 eV (28.4%) in 55 shifts of atoms at interfaces or defects (with the right sign in 50 of the 51 of 0.3 eV or more), 0.33 eV (12.1%) in 16 shifts between layers (with the right sign in 16 of the 16 of 0.3 eV or more) and 0.42 eV (42% of a typical shift of 1 eV) in 38 lines counted from another element's or from a metal's Fermi level. Our marks are 25% with nine right signs in ten for each of the first two groups, and 0.5 eV for the third. By those, the first misses. Without GeO₂'s values, whose miss led us to change Ge's PAW file, the first group was 0.29 eV (26.6%) off, and the first misses. 49 more measured values have no calculated one. A measured peak's assignment to a bonding is itself often inferred, and some were measured on another shell, as Ga's and Ge's 3d. Of the shifts in the first two groups, W's 3 were 0.08 eV (22%) off, too small. As a test of the frozen core, HSE06's shifts between gas molecules were set against all-electron ΔSCF in PySCF: W 4f was, in one shift, 0.20 eV (5%) too large. The oxide's binding energies include this model's interface dipole, and are probably too high: against 18 measurements, such stacks' barriers for electrons in our DFT code's HSE06 were 0.8 eV off on average (25%) with oxidised interfaces and 1.3 eV (42%) with stoichiometric ones, mostly too low. In r²SCAN, in two stacks on Ru, a 4 × 4 mesh of k-points lowered the metal's line by 0.12 to 0.13 eV, which can be most of a metal atom's shift, and six of the oxide's by up to 0.06 eV (6% of a shift of 1 eV). In four stacks, twice the area moved eight of the oxide's lines by −0.07 to +0.12 eV. It raised most those whose hole draws part of an electron into the oxide, as happens where the barrier is low. ", "conventions": "A shift is positive where the binding energy is higher, and counts from a layer's mean line in the clean stack: W 4f from that of the electrode. A mean line is that of the layer's regular inner atoms, with their mean initial state and the mean screening of up to three of them. In the oxide they are those 3 to 5.5 Å from the metal, which screens them more than it would a thick film, and so unevenly that this zero is uncertain by a few tenths of an eV. A shift's initial-state part is that of the core's Kohn–Sham level in the ground state, and its final-state part is the rest, which comes from how the hole is screened. Each binding energy is calculated as a difference from the same line in a gas, and put on an absolute scale by the measured W 4f₇/₂ at 37.92 eV in W(CO)₆ (as given in Chen, Lawrence Berkeley Laboratory preprint LBL-11443, 1980). A shift uses no measured value. Bader charges are our DFT code's, in r²SCAN, without the hole. Atoms keep their numbers in the clean stack. A depth counts from the plane that divides two layers, which an interface's own atoms can lie on either side of. Added atoms follow the last. A change is an atom's binding energy with the defect, less its own in the clean stack. Places in Å count from the defect's centre, with z across the layers.", "mean_lines_of_the_clean_stack": [{"line": "W 4f", "layer": "electrode", "inner_atoms": 26, "of_which_a_hole_counts_in_the_mean": 1, "shift_eV": "the zero", "W 4f₇/₂ binding energy from the Fermi level, eV": {"r²SCAN": 30.98, "LAK": 31.03, "PBEsol": 31.05}, "standard_deviation_of_their_initial_state_shifts_in_PBEsol_eV": 0.02}], "the_same_atoms_in_the_clean_stack": [{"atom": "W32", "place": "3.2 Å into the electrode from the electrode's outer plane at interface 2", "bonds_angstrom": {"W43": 2.703, "W47": 2.712, "W48": 2.72, "W52": 2.747, "W26": 2.751, "W22": 2.79, "W17": 2.807, "W21": 2.811, "W31": 3.119, "W6": 3.121, "W39": 3.133, "W58": 3.153, "W36": 3.269, "W37": 3.298}, "bader_charge": -0.01, "W 4f shift, eV": {"r²SCAN": -0.03, "LAK": -0.02, "PBEsol": -0.03}, "parts_of_PBEsol's_shift_eV": {"initial_state": -0.03, "final_state": 0.0}, "W 4f₇/₂ binding energy from the Fermi level, eV": {"r²SCAN": 30.96, "LAK": 31.02, "PBEsol": 31.02}}, {"atom": "W43", "place": "3.2 Å into the electrode from the electrode's outer plane at interface 1", "bonds_angstrom": {"W31": 2.691, "W32": 2.703, "W28": 2.728, "W37": 2.73, "W54": 2.774, "W63": 2.788, "W58": 2.799, "W57": 2.854, "W69": 3.0, "W17": 3.088, "W52": 3.145, "W42": 3.146, "W47": 3.262, "W49": 3.266}, "bader_charge": 0.05, "W 4f shift, eV": {"r²SCAN": 0.01, "LAK": 0.02, "PBEsol": 0.0}, "parts_of_PBEsol's_shift_eV": {"initial_state": 0.0, "final_state": 0.0}, "W 4f₇/₂ binding energy from the Fermi level, eV": {"r²SCAN": 30.99, "LAK": 31.05, "PBEsol": 31.05}}], "with_the_defect": [{"place": "3.1 Å into the electrode from the electrode's outer plane at interface 2", "new_bonds_angstrom": {"W17–H275": 1.89, "W32–H275": 1.84, "W37–H275": 1.84, "W43–H275": 1.86}, "atoms_with_a_hole": [{"atom": "W32", "which": "bonded to the added H", "place": "3.2 Å into the electrode from the electrode's outer plane at interface 2", "bonds_angstrom": {"H275": 1.838, "W48": 2.674, "W47": 2.677, "W22": 2.743, "W21": 2.782, "W52": 2.797, "W26": 2.803, "W39": 3.116, "W6": 3.129, "W31": 3.141, "W58": 3.154, "W36": 3.189}, "bader_charge": 0.06, "W 4f shift, eV": {"r²SCAN": 0.05, "LAK": 0.07, "PBEsol": 0.03}, "parts_of_PBEsol's_shift_eV": {"initial_state": 0.04, "final_state": -0.01}, "W 4f₇/₂ binding energy from the Fermi level, eV": {"r²SCAN": 31.03, "LAK": 31.1, "PBEsol": 31.07}, "change_eV": {"r²SCAN": 0.07, "LAK": 0.09, "PBEsol": 0.05}, "parts_of_PBEsol's_change_eV": {"initial_state": 0.07, "final_state": -0.02}}, {"atom": "W43", "which": "bonded to the added H", "place": "3.1 Å into the electrode from the electrode's outer plane at interface 1", "bonds_angstrom": {"H275": 1.865, "W31": 2.695, "W28": 2.738, "W54": 2.76, "W63": 2.791, "W58": 2.803, "W57": 2.836, "W69": 2.975, "W42": 3.125, "W47": 3.274, "W49": 3.282}, "bader_charge": 0.15, "W 4f shift, eV": {"r²SCAN": 0.13, "LAK": 0.15, "PBEsol": 0.1}, "parts_of_PBEsol's_shift_eV": {"initial_state": 0.11, "final_state": -0.01}, "W 4f₇/₂ binding energy from the Fermi level, eV": {"r²SCAN": 31.11, "LAK": 31.19, "PBEsol": 31.15}, "change_eV": {"r²SCAN": 0.12, "LAK": 0.13, "PBEsol": 0.1}, "parts_of_PBEsol's_change_eV": {"initial_state": 0.11, "final_state": -0.01}}], "near_atoms_angstrom": {"H275": [0.0, 0.0, 0.0], "W32": [-1.46, -1.12, 0.07], "W37": [0.49, 1.78, 0.04], "W43": [0.84, -0.58, 1.56], "W17": [0.87, -0.51, -1.59], "W26": [-1.78, 1.15, -1.54], "W52": [-1.77, 1.21, 1.59], "W31": [1.2, -2.8, 0.07], "W28": [3.05, -0.09, 0.02], "W6": [-1.36, -1.07, -3.05], "W11": [0.51, 1.67, -3.06], "W63": [0.45, 1.68, 3.15], "W58": [-1.37, -0.99, 3.22], "W49": [2.68, 2.14, 1.51], "W47": [-1.02, -3.27, 1.6], "W23": [2.69, 2.22, -1.57], "W21": [-1.06, -3.34, -1.56]}, "PBEsol's initial-state changes of the near atoms' lines, with no hole, eV": {"W32 4f": 0.07, "W37 4f": 0.06, "W43 4f": 0.11, "W17 4f": 0.07, "W26 4f": 0.06, "W52 4f": 0.06, "W31 4f": 0.03, "W28 4f": 0.04, "W6 4f": 0.02, "W11 4f": 0.02, "W63 4f": 0.01, "W58 4f": 0.02, "W49 4f": 0.0, "W47 4f": 0.0, "W23 4f": 0.01, "W21 4f": 0.01}}], "agreement_of_the_functionals_on_the_changes": {"margin": 0.1, "all methods": {"on_each_atom's_sign": {"agree": 0, "disagree": 0, "too_close_to_tell": 2}, "on_each_pair's_order": {"agree": 0, "disagree": 0, "too_close_to_tell": 1}}, "LAK against r²SCAN": {"on_each_atom's_sign": {"agree": 1, "disagree": 0, "too_close_to_tell": 1}, "on_each_pair's_order": {"agree": 0, "disagree": 0, "too_close_to_tell": 1}, "mean_difference": 0.015, "mean_absolute_difference_as_percent_of_the_mean_size": null, "mean_absolute_difference_in_changes_between_atoms_as_percent_of_their_mean_size": null}, "PBEsol against r²SCAN": {"on_each_atom's_sign": {"agree": 0, "disagree": 0, "too_close_to_tell": 2}, "on_each_pair's_order": {"agree": 0, "disagree": 0, "too_close_to_tell": 1}, "mean_difference": -0.02, "mean_absolute_difference_as_percent_of_the_mean_size": null, "mean_absolute_difference_in_changes_between_atoms_as_percent_of_their_mean_size": null}}, "median minutes for one hole on 32 CPUs, with each functional starting from the last one's orbitals": {"PBEsol": 24.0, "r²SCAN": 15.8, "LAK": 17.7}, "run_times": ["single points of the ground state in VASP, in PBEsol, then r²SCAN, then LAK, 2 runs (274 to 275 atoms): 2,437 to 2,642 s each on 32 vCPUs (AMD EPYC).", "single points with a core hole in VASP, in PBEsol, then r²SCAN, then LAK, 5 runs (274 to 275 atoms): 2,326 to 7,354 s each on 32 vCPUs (AMD EPYC, Intel Xeon)."]}